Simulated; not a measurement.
{"subject": "Segregation of C as an interstitial to the Σ5 (310)[001] symmetric tilt boundary of NiSi2 (fluorite)", "series": ["Guests as interstitials at the Σ5 (310)[001] symmetric tilt boundary of NiSi2 (fluorite), in which the guest changes", "C as an interstitial at the grain boundaries of NiSi2 (fluorite), in which the boundary changes"], "method": "Plane-wave PAW r²SCAN, at a cutoff of 480 eV, with no spin–orbit coupling, zero-point energy or entropy. The periodic cell has 168 sites and one guest for every 0.92 nm² of the boundary, 10.1 Å from its images. Its size is fixed, and its second boundary, whose atoms are held, is 12.3 Å away. The learned potential PET-MAD proposed forms at the boundary from 66 starts. r²SCAN relaxed 6 of those forms, mostly the likeliest to be lowest. The perfect crystal, in a cell of 96 sites, was searched likewise. Throughout, the perfect crystal included, the guest is an added atom. It may prefer another sort of site, which isn't compared here. A guest beside a vacancy wasn't tried, and a large one may lie lower there. Relaxations ran to 0.015 eV/Å, looser than the program's default, on 4 k-points with a Gaussian smearing of 0.25 eV. Each energy is a single point on 28 k-points, at a smearing of 0.15 eV, with a search for lower electronic states, extrapolated to no smearing. In those the program solves a few k-points and interpolates to the rest, which isn't its default, and the search's trials take a coarser mesh. The other cells' meshes are about as dense. The other methods are such single points on r²SCAN's lowest structures, scaled to their own volume of NiSi2: PBEsol (390 eV, lengths × 1.0007) and RPBE (390 eV, lengths × 1.0174). Neighbours are an element's atoms up to 1.25 times as far as its nearest. A segregation energy is a form's energy less that of the guest's lowest form in the perfect crystal, so a negative one means that the boundary binds it. Whether the guest would dissolve or precipitate isn't tested.", "known_errors": "In our tests on 6 cases in conducting compounds, twice the area moved the lowest segregation energy by 0.03 eV on average (3% of the mean size, and at most 0.05 eV), and the change in the work of separation by 0.02 eV on average (2% of the mean size, and at most 0.03 eV). Harder searches on other potentials found a form over 0.05 eV lower, in the bulk or at the boundary, in 1 of 20 random cases, and on the faces in 1 of 20. The wider cells were of NiAl, RuAl and TiN, the searches were in those, ZrN and TaN, and neither had a silicide or an antisite. An added guest in a conducting compound has many forms. ", "lab_check": "Too few measurements could be compared to pass or fail our segregation energies in conducting compounds. Against the only one, a loosely measured free energy in NiAl, r²SCAN bound the guest too strongly, by 438% of the measured size.", "clean_boundary": {"method": "r²SCAN", "crystal": "fluorite", "sigma": 5, "disorientation_deg": 36.87, "energy_J_m2": 0.841, "excess_volume_A": 0.36, "roomiest_hole_radius_A": 2.58, "roomiest_hole_radius_in_the_bulk_A": 2.33, "repeat_in_coincidence_cells": 1, "found_by": "A search of 4,698 trials on interatomic potentials, ranked by the learned PET-MAD, varied the grains' slide, the boundary's number of atoms and its repeat, at the crystal's composition. r²SCAN relaxed the lowest candidates, and this is the lowest of those that ended soundly, or the simplest that ties with it."}, "in_the_perfect_crystal": [{"form": "interstitial", "r²SCAN": {"nearest_site_of_the_clean_cell_A": 1.33, "guest_to_neighbours_A": {"Si": [1.78, 1.85, 1.86], "Ni": [1.91]}, "guest_Voronoi_volume_A3": 10.0, "largest_move_of_the_host_A": 0.53, "guest_Bader_charge_e": -2.5}}], "at_the_boundary": [{"form": "interstitial, 1.0 Å from the plane", "such_places_per_nm2": 2.18, "r²SCAN": {"nearest_site_of_the_clean_cell_A": 1.62, "guest_to_neighbours_A": {"Si": [1.9, 1.92, 1.94, 2.17, 2.29], "Ni": [2.09]}, "guest_Voronoi_volume_A3": 9.9, "largest_move_of_the_host_A": 0.36, "guest_Bader_charge_e": -2.6, "segregation_energy_eV": -2.35}}, {"form": "interstitial, 0.9 Å from the plane", "such_places_per_nm2": 2.18, "r²SCAN": {"nearest_site_of_the_clean_cell_A": 1.42, "guest_to_neighbours_A": {"Si": [1.8, 1.81, 1.84], "Ni": [1.92]}, "guest_Voronoi_volume_A3": 10.8, "largest_move_of_the_host_A": 0.51, "guest_Bader_charge_e": -2.55, "segregation_energy_eV": -1.72}}, {"form": "interstitial, 1.6 Å from the plane", "such_places_per_nm2": 2.18, "r²SCAN": {"nearest_site_of_the_clean_cell_A": 1.64, "guest_to_neighbours_A": {"Si": [1.87, 1.87, 1.92], "Ni": [1.99]}, "guest_Voronoi_volume_A3": 11.1, "largest_move_of_the_host_A": 1.41, "guest_Bader_charge_e": -2.33, "segregation_energy_eV": -1.69}}, {"form": "interstitial, 2.1 Å from the plane", "such_places_per_nm2": 2.18, "r²SCAN": {"nearest_site_of_the_clean_cell_A": 1.27, "guest_to_neighbours_A": {"Si": [1.81, 1.83, 1.93], "Ni": [1.92]}, "guest_Voronoi_volume_A3": 12.4, "largest_move_of_the_host_A": 0.66, "guest_Bader_charge_e": -2.43, "segregation_energy_eV": -1.46}}, {"form": "interstitial, 0.2 Å from the plane", "such_places_per_nm2": 2.18, "r²SCAN": {"nearest_site_of_the_clean_cell_A": 1.21, "guest_to_neighbours_A": {"Si": [1.83, 1.89, 1.97], "Ni": [1.91, 2.03]}, "guest_Voronoi_volume_A3": 9.5, "largest_move_of_the_host_A": 0.63, "guest_Bader_charge_e": -2.31, "segregation_energy_eV": -1.14}}, {"form": "interstitial, on the plane", "such_places_per_nm2": 2.18, "r²SCAN": {"nearest_site_of_the_clean_cell_A": 1.65, "guest_to_neighbours_A": {"Si": [1.81, 1.82, 1.84], "Ni": [2.01]}, "guest_Voronoi_volume_A3": 11.4, "largest_move_of_the_host_A": 1.26, "guest_Bader_charge_e": -2.49, "segregation_energy_eV": -1.05}}], "lowest_form": {"segregation_energy_eV": {"r²SCAN": -2.35, "PBEsol": -2.25, "RPBE": -2.01}, "agreement": "The methods agree on the sign. In r²SCAN, PBEsol and RPBE the boundary binds the guest. They span 0.34 eV, or 14% of the largest."}, "cohesion": {"method": "The cell is parted at the weakest cut that was found for the clean boundary (others may be as weak) by 13 Å of vacuum, with a dipole correction, and relaxed. The change in the work of separation is the guest's energy on the faces less that in its lowest form at the boundary (Rice and Wang's measure), so a positive one strengthens it and a negative one embrittles it. This is ideal brittle parting, with no plasticity, and it matters only as far as the guest gathers there. r²SCAN relaxed 7 of the potential's forms on the faces.", "lab_check": "Too few measurements could be compared to pass or fail our changes to cohesion in conducting compounds. r²SCAN had the right sign for 0 of 2 guests that mechanical tests find to strengthen NiAl's boundaries, or for 2 of 2 with the guest left where the cut finds it. No other compound was checked.", "doubts": ["Some of these results are doubtful; see the notes after them."], "with_the_guest_in_its_lowest_form_on_or_just_under_either_face": {"form": "added, 1.3 Å beneath the outermost plane of a face that ends in Si, though open to the vacuum", "r²SCAN": {"guest_to_neighbours_A": {"Si": [1.81, 1.86, 1.87], "Ni": [2.11]}, "largest_move_of_the_host_A": 1.43, "guest_Bader_charge_e": -2.47, "change_in_work_function_eV": 0.13, "segregation_energy_eV": -2.59}}, "with_the_guest_left_where_that_cut_finds_it": {"form": "added, 1.8 Å beneath the outermost plane of a face, though open to the vacuum, near a site of Ni, whose atom it has pushed out", "r²SCAN": {"site_without_the_guest": {"neighbours": "5 Si at a mean 2.25 Å"}, "guest_off_that_site_A": 0.76, "guest_to_neighbours_A": {"Si": [1.87, 1.87, 1.92], "Ni": [1.93]}, "largest_move_of_the_host_but_for_the_pushed_atom_A": 0.78, "guest_Bader_charge_e": -2.38, "change_in_work_function_eV": -0.07, "segregation_energy_eV": -2.08}, "change_in_work_of_separation_eV_per_guest": {"r²SCAN": 0.27, "PBEsol": 0.26, "RPBE": 0.2}}, "notes_on_the_results": {"doubts": ["A form that counts on the faces moves three or more of the host's atoms by over 0.6 Å in this narrow cell, so its energy may depend on the coverage. ", "Relaxed again without the guest, the host of the form that the cut leaves ends in another form, 0.23 eV below the clean parted cell in r²SCAN. The guest's energies there count from that host. If it takes that form only once the guest has gone, they're too high by as much.", "So its faces are metastable, and the value of a guest that disturbs them is unsure by up to about 0.9 eV."]}}, "structure": {"about": "The lowest form at the boundary, relaxed in r²SCAN, in Å, from the guest outwards. The boundary is normal to z.", "cell": [[5.386, 8.516, 0.0], [-5.386, 8.516, 0.0], [0.0, 0.0, 24.56]], "atoms": "C 0.00 0.00 0.00; Si 1.03 1.00 1.24; Si 1.22 0.65 -1.32; Si 1.07 -1.61 0.20; Ni -1.61 0.55 -1.20; Si -1.64 0.94 1.06; Si -1.75 -1.48 0.11; Ni 2.34 -0.72 2.04; Ni 2.30 -1.38 -1.86; Ni -0.11 1.42 -2.99; Ni 2.29 2.45 0.04; Ni -0.38 1.93 2.72; Ni -0.36 -3.19 1.00; Ni -2.99 -0.72 1.99; Si 0.96 0.17 3.63; Si 0.97 -2.42 2.72; Si -1.68 2.80 -1.90; Si 1.19 3.07 -1.93; Ni -3.05 -1.38 -1.84; Si -1.58 -0.34 -3.47; Si 3.59 -1.38 0.11; Si 1.13 -0.40 -3.65; Ni 3.61 0.60 -1.24; Ni -3.04 2.42 0.04; Si 3.69 0.92 1.01; Si -1.67 0.19 3.60; Si -1.68 -2.44 2.71; Si -0.38 -3.89 -1.06; Si 1.00 3.61 1.65; Si 1.10 -2.98 -2.82; Si -4.08 0.62 -1.25; Si -1.74 3.62 1.68; Si -1.64 -2.91 -2.84; Si -4.28 -1.51 0.16; Si -4.40 0.90 1.11; Ni -0.38 -1.54 4.44; Si -0.40 4.63 -1.08; Ni -0.24 -2.08 -4.51; Si 3.82 -0.35 -3.45; Si 3.71 0.15 3.61; Si 3.69 -2.42 2.71; Si 1.17 2.21 -4.61; Si 1.00 2.73 4.37; Si -1.53 2.21 -4.57; Si 1.03 -4.97 1.67; Si -1.73 2.73 4.37; Si -1.75 -4.96 1.68; Ni -0.37 5.44 0.96; Si -4.25 -0.41 -3.65; Si -4.39 0.14 3.61; Ni 2.34 1.03 5.27; Ni 2.32 -4.12 3.53; Si 1.21 -5.44 -1.92; Ni 2.50 3.85 -3.71; Ni 2.53 0.47 -5.32; Ni -2.87 0.47 -5.33; Ni 2.33 4.38 3.52; Ni -2.90 3.85 -3.72; Ni -3.05 1.02 5.28; Si 0.99 -3.24 5.22; Si 0.98 -0.68 6.12; Si -1.68 -5.71 -1.88; Si 3.67 2.70 4.32; Si 1.11 5.54 -2.82; Si 3.88 2.18 -4.52; Si 1.15 -1.21 -6.15; Si -1.73 -3.24 5.23; Si -1.71 -0.68 6.13; Si -1.55 -1.21 -6.16; Si -1.66 5.61 -2.85; Si 1.12 -3.79 -5.36; Si 0.99 6.10 2.70; Si -1.55 -3.79 -5.36; Ni -0.21 3.08 -6.29; Ni -0.37 3.57 6.04; Si 3.69 -0.68 6.12; Ni -0.36 -6.69 2.67; Si 1.13 4.73 -5.36; Si 0.98 1.90 6.93; Si 1.18 1.36 -7.05; Si -1.55 4.73 -5.36; Si 0.99 -5.81 4.33; Si -1.56 1.36 -7.06; Si 3.84 -1.21 -6.16; Si -1.69 1.89 6.93; Si 1.00 5.26 5.23; Si -4.40 -0.68 6.12; Si -4.24 -1.21 -6.16; Si -1.73 5.27 5.22; Ni 2.30 -2.36 6.94; Ni -0.08 -7.14 -2.88; Ni -0.37 -4.95 6.00; Ni -0.32 0.19 7.79; Ni -0.18 -0.33 -7.83; Ni -0.23 6.43 -4.50; Si 1.16 -6.33 -4.57; Ni -3.08 -2.37 6.94; Ni 2.48 -2.91 -7.01; Si 3.71 1.89 6.93; Ni -2.91 -2.91 -7.01; Si 3.83 1.36 -7.06; Ni -0.35 6.96 4.44; Ni -0.21 -5.46 -6.27; Si -4.21 1.36 -7.05; Si 0.97 -4.10 7.72; Si -1.73 -4.09 7.70; Si -1.70 -1.51 8.61; Si 1.15 3.93 -7.96; Si 0.97 4.42 7.74; Si 1.12 -2.05 -8.68; Si -1.52 -2.03 -8.64; Si -1.56 3.93 -7.96; Si 1.02 -1.55 8.82; Si -1.73 4.43 7.71; Si 1.15 -4.60 -7.94; Ni 5.06 0.19 7.78; Ni 2.33 2.76 8.57; Si -1.55 -4.59 -7.94; Ni 2.49 2.25 -8.76; Si 3.69 -1.51 8.61; Ni -2.90 2.25 -8.76; Ni -3.06 2.76 8.57; Si 1.11 0.99 9.46; Si 0.98 -6.62 6.92; Si 1.13 0.55 -9.58; Si -1.67 1.09 9.47; Si 3.86 -2.03 -8.64; Si -1.53 0.56 -9.55; Ni -0.43 -3.29 9.33; Si -4.36 -1.55 8.82; Si 3.71 1.09 9.47; Si 3.86 0.56 -9.55; Ni -0.20 -3.75 -9.61; Si -4.28 0.99 9.46; Si -4.26 0.55 -9.58; Ni 2.49 -1.15 -10.24; Ni -0.43 5.23 9.33; Ni -2.89 -1.15 -10.24; Ni 2.54 -0.58 10.42; Ni -0.20 4.78 -9.63; Ni -2.85 -0.58 10.42; Si 1.12 6.47 -8.69; Si -1.76 3.58 10.33; Si 1.18 3.05 -10.63; Si 1.12 3.85 10.41; Si -1.58 3.05 -10.63; Ni -0.19 8.18 -7.84; Si -0.15 2.01 11.20; Ni -0.21 1.22 -11.32; Ni 0.96 -2.41 11.12; Si -1.53 -2.43 11.10; Si 1.12 -4.67 10.41; Si -1.58 -2.80 -11.13; Si -1.76 -4.93 10.33; Si 1.15 -2.81 -11.24; Si 1.18 -5.47 -10.63; Si -1.58 -5.47 -10.63; Si -1.72 -0.32 -12.10; Si 1.20 -0.46 -12.17; Si -1.58 5.72 -11.13; Si 3.67 -0.32 -12.10; Si 1.15 5.71 -11.24; Ni 0.96 6.11 11.12; Si -1.53 6.09 11.10; Si -4.18 -0.46 -12.17; Si -0.15 -6.51 11.20; Ni 2.55 4.23 12.28; Ni 2.55 -4.28 12.28; Ni -0.21 -7.30 -11.32"}, "run_times": ["relaxations with the learned potential PET-MAD, which propose the guest's sites, 4 runs (96 to 168 atoms): 238 to 829 s each on 16 vCPUs (AMD EPYC).", "r²SCAN relaxation, 16 runs (96 to 169 atoms): 52 to 578 s each on 8 vCPUs (AMD EPYC, Intel Xeon).", "r²SCAN single point, with a search for lower electronic states, in the DFT code, 2 runs (96 to 97 atoms): 416 to 447 s each on 8 vCPUs (AMD EPYC).", "PBEsol stresses of the perfect crystal, for its lattice, in the DFT code (3 atoms): 6 s on 16 vCPUs (AMD EPYC).", "PBEsol single point, with a search for lower electronic states, in the DFT code, 2 runs (96 to 97 atoms): 225 to 269 s each on 8 vCPUs (AMD EPYC, Intel Xeon).", "RPBE stresses of the perfect crystal, for its lattice, in the DFT code (3 atoms): 6 s on 16 vCPUs (AMD EPYC).", "RPBE single point, with a search for lower electronic states, in the DFT code, 2 runs (96 to 97 atoms): 223 to 258 s each on 8 vCPUs (AMD EPYC).", "r²SCAN single point, with a search for lower electronic states, in the DFT code, 2 runs (168 to 169 atoms): 38 to 60 s each on one H100.", "r²SCAN single point, with a search for lower electronic states, in the DFT code (169 atoms): 794 s on 16 vCPUs (AMD EPYC).", "r²SCAN single point, with a search for lower electronic states, in the DFT code, 8 runs (168 to 169 atoms): 30 to 54 s each on one H200.", "PBEsol single point, with a search for lower electronic states, in the DFT code, 5 runs (168 to 169 atoms): 18 to 33 s each on one H200.", "RPBE single point, with a search for lower electronic states, in the DFT code, 4 runs (168 to 169 atoms): 21 to 34 s each on one H200.", "r²SCAN relaxation, 11 runs (168 to 169 atoms): 14 to 27 s each on one H200.", "r²SCAN relaxation, 4 runs (168 to 169 atoms): 16 to 23 s each on one H100.", "PBEsol single point, with a search for lower electronic states, in the DFT code (169 atoms): 31 s on one H100.", "RPBE single point, with a search for lower electronic states, in the DFT code, 2 runs (168 to 169 atoms): 27 to 30 s each on one H100."]}